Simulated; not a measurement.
{"material": "amorphous Si₉₄Zr₆ oxynitride with 93% N", "nominal_atomic_percent": {"N": 53.68, "O": 4.04, "Si": 39.74, "Zr": 2.54}, "how_its_cells_were_made": "The learned potential PET-MAD-S 1.6 cooled 6 melts of about 98 atoms (starting temperature 3700 to 4200 K) at 82 to 92 K/ps, with its pressure corrected to DFT's, to 45% of their starting temperature, and then to 300 K in a few ps. VASP, in r²SCAN+rVV10 without spin, then relaxed each glass's atoms and volume at 0 K. Springs kept the hot anions from pairing. So fast a quench leaves more disorder than a real glass has, and the composition may really crystallise or unmix.", "cell": "Number 5 of 6. One cell's values scatter about the glass's.", "atoms_in_the_cell": {"N": 52, "O": 4, "Si": 39, "Zr": 2}, "structure": {"method": "A learned potential's quench, last relaxed in r²SCAN+rVV10 by our DFT code.", "cubic_cell_side_angstrom": 10.218, "positions_angstrom": {"N": [[9.52, 1.98, 7.63], [9.67, 5.36, 7.88], [8.11, 3.81, 5.68], [5.32, 5.95, 8.73], [0.66, 3.7, 9.74], [7.08, 1.59, 3.97], [4.39, 0.67, 3.81], [2.83, 2.65, 10.04], [1.63, 3.84, 2.16], [3.16, 5.98, 0.68], [1.96, 2.35, 7.38], [0.88, 1.14, 1.3], [6.85, 1.43, 8.39], [2.08, 9.34, 3.41], [3.09, 3.95, 5.47], [0.67, 9.96, 6.59], [5.34, 4.19, 0.24], [7.29, 6.5, 6.85], [1.84, 0.31, 8.97], [1.53, 7.93, 8.1], [5.89, 8.43, 5.67], [3.3, 9.45, 6.06], [9.74, 9.67, 9.69], [6.94, 3.91, 2.5], [7.52, 4.0, 8.41], [4.59, 0.85, 8.9], [5.9, 9.34, 2.21], [5.6, 8.78, 8.18], [8.69, 0.22, 2.15], [8.31, 9.15, 7.26], [0.47, 3.53, 5.39], [7.25, 9.73, 10.15], [8.25, 7.8, 1.88], [9.2, 2.91, 2.88], [6.59, 6.9, 3.73], [5.31, 0.89, 6.29], [5.55, 3.21, 4.76], [1.71, 7.36, 5.43], [2.65, 4.94, 7.96], [8.62, 2.25, 0.22], [8.58, 5.07, 0.65], [3.44, 0.27, 1.16], [5.89, 6.75, 1.1], [9.3, 1.09, 5.05], [8.65, 8.47, 4.87], [1.74, 6.41, 2.71], [4.14, 7.47, 3.61], [4.93, 3.49, 7.66], [4.72, 5.67, 5.65], [4.24, 4.44, 2.78], [1.61, 8.58, 0.76], [7.8, 7.31, 9.35]], "O": [[0.54, 6.36, 10.22], [9.19, 6.03, 3.78], [5.39, 1.91, 1.66], [2.09, 1.45, 4.8]], "Si": [[1.44, 2.79, 0.84], [1.71, 6.92, 0.98], [1.84, 8.7, 6.57], [9.5, 0.77, 0.72], [8.14, 4.98, 7.09], [5.53, 7.65, 2.54], [5.34, 1.85, 7.68], [9.32, 9.79, 5.9], [8.66, 1.31, 3.47], [4.8, 0.48, 2.17], [5.58, 1.49, 4.73], [4.78, 5.85, 0.17], [2.97, 0.12, 4.56], [9.86, 5.09, 9.63], [5.88, 4.27, 8.84], [6.42, 7.16, 8.29], [8.2, 2.38, 8.73], [5.43, 3.54, 1.81], [1.13, 9.04, 9.38], [7.49, 9.36, 1.58], [5.3, 7.05, 4.87], [8.37, 8.93, 9.01], [2.07, 3.49, 8.71], [7.65, 6.63, 0.74], [9.36, 2.58, 5.97], [3.93, 4.65, 6.85], [1.93, 9.96, 1.78], [6.06, 0.01, 9.09], [7.53, 8.07, 6.13], [4.94, 9.44, 6.63], [1.95, 2.77, 5.72], [7.15, 3.34, 4.18], [2.8, 5.06, 2.12], [8.3, 3.52, 1.47], [4.39, 4.35, 4.48], [2.4, 7.63, 3.83], [8.26, 7.33, 3.57], [3.2, 1.01, 9.81], [0.88, 1.06, 7.73]], "Zr": [[1.2, 6.12, 7.11], [0.18, 4.47, 3.57]]}}, "density": {"method": "The volume that VASP's r²SCAN+rVV10 gave after the learned potential's quench.", "known_error": "It was 4% from the measured density (root mean square) in 45 oxide glasses and dense films.", "g_per_cm3": 3.22}, "thermal_conductivity": {"method": "Calculated by the harmonic theory of Allen and Feldman, in r²SCAN+rVV10 without spin, by our plane-wave PAW DFT code. That relaxed the cell's atoms again at its volume, to 0.003 eV/Å, and found its force constants by perturbation theory, at 500 eV and Γ. They were interpolated to 4×4×4 wavevectors, with the long-ranged forces of the Born charges. A mode's diffusivity sums its couplings to the others by the heat flux, and we gave that sum's delta function a Gaussian's standard deviation of 1.9 meV, which is four spacings of the lower half of the modes. The modes have Bose–Einstein statistics, and the structure is frozen at every temperature. Anharmonicity, the long free paths of sound waves, any electrons' heat and a film's interfaces are left out.", "known_error": "It usually reads low, and it failed its check on films. For about 55 bulk oxide glasses at room temperature, it gave a median 0.8 of the measured value, and 0.65 to 1.1 for eight in ten. About a quarter of those were measured as diffusivities, which we multiplied by our own heat capacities. For 19 oxide and nitride films the median was 0.8 too, but that range was 0.5 to 1.6, and it predicted the changes between one laboratory's films no better than assuming none. In–Zn and In–Ga–Zn oxides read 0.45 to 0.75, and no oxide of Hf or Zr could be checked. Other temperatures are nearly unchecked, and the cold values can be much lower still, as Si₃N₄'s was at 100 K.", "cautions": ["Some of these results are doubtful; see the notes after them."], "at_300_k_w_per_m_k": 1.39, "along_x_y_and_z_at_300_k_w_per_m_k": [1.32, 1.4, 1.47], "by_temperature_w_per_m_k": {"100 K": 0.481, "150 K": 0.8, "200 K": 1.05, "250 K": 1.25, "300 K": 1.39, "400 K": 1.59, "500 K": 1.72, "600 K": 1.79}, "notes_on_the_results": {"cautions": ["In this cell, halving or doubling the Gaussian changes the value at 100 K by 17%."]}}, "dielectric_response": {"method": "Perturbation theory in r²SCAN+rVV10 by our DFT code, on a shifted 2×2×2 mesh, with the ions' part from the harmonic modes at Γ. One soft mode can dominate that part in a cell.", "known_error": "These weren't themselves checked against measurements. In 356 oxide cells both constants were a median 2% above those of a method in VASP, whose static constant erred by about 25% against measured oxides. That one was 1.6 to 1.8 times too high for five of nine films with much La or Zr, and only 0.4 to 0.6 of the four highest measured constants, those of Nb₂O₅, SrTa₂O₆, LaLuO₃ and a bismuth borate.", "electronic_dielectric_constant": 4.23, "static_dielectric_constant": 8.62, "mean_born_charges_e": {"N": -2.51, "O": -2.19, "Si": 3.35, "Zr": 4.38}}, "run_times": ["r²SCAN+rVV10 relaxation, perturbation theory with a field and Allen–Feldman sums in our DFT code (97 atoms): 265 s on 16 vCPUs (AMD EPYC)."]}